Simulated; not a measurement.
{"formula": "La3ZnIn2", "space_group": "P-3m1", "property": "plasma frequency and Fermi velocity", "method": {"name": "r²SCAN", "program": "The DFT code and BoltzTraP2 26.3.1", "known_error": "In our tests on 28 metals, its plasma frequencies missed the measured ones by 13% in the median and were mostly too high, most of all in the magnets Fe and FeSn, at 1.7 and 2.6 times the measured."}, "notes": ["BoltzTraP2 interpolated the bands from 9551 irreducible k-points. The sums over the Fermi surface are at 300 K, without spin–orbit coupling. The plasma frequency is Drude's, unscreened. All electrons are taken to have one mean free path λ, which isn't calculated. Correlations that make electrons heavier are left out."], "caution": "The crystal's structure or ground state is in some doubt; see the notes after the results.", "structure": {"cell": {"a": 5.525, "c": 13.549}, "sites": [["La", "2c", 0, 0, 0.2442], ["La", "2d", "1/3", "2/3", 0.083], ["La", "2d", "1/3", "2/3", 0.5897], ["Zn", "2d", "1/3", "2/3", 0.8352], ["In", "1a", 0, 0, 0], ["In", "1b", 0, 0, 0.5], ["In", "2d", "1/3", "2/3", 0.3313]], "relaxed_in": "r²SCAN", "starting_structure": "a calculated one from the Alexandria database"}, "values": {"plasma_frequency_eV": 2.63, "rms_fermi_velocity_1e5_m_per_s": 2.92, "resistivity_times_mean_free_path_1e-16_ohm_m2": 27.3, "lowest_plasma_frequency_eV": 2.58, "highest_plasma_frequency_eV": 2.72, "resistivity_times_mean_free_path_along_best_axis_1e-16_ohm_m2": 25.0, "resistivity_times_mean_free_path_along_worst_axis_1e-16_ohm_m2": 28.6}, "ground_state": {"method": "r²SCAN", "program": "dft", "energy_above_hull_meV_per_atom": 30, "magnetic_order": "none"}, "notes_on_the_results": {"notes": ["The plasma frequency is 2.58 eV in the ab plane and 2.72 along c, with a root mean square of 2.63. On their own k-mesh, these sums have 0.93 states per eV and atom at the Fermi level.", "The resistivity times λ is 28.6 × 10⁻¹⁶ Ω m² in the ab plane and 25.0 along c, with a harmonic mean of 27.3.", "The remaining notes are on the crystal's structure and ground state.", "Another structure of this formula, one from Alexandria in space group P4/mmm, lies 14 meV per atom below the crystal."]}, "run_times": {"this_property": ["r²SCAN single point with band energies, 18 runs (12 atoms, 144 k-points): from 10 s (bands at 31 k-points) to 2.0 min (bands at 1,910 k-points) on 16 vCPUs (AMD EPYC), summing to 20 min.", "BoltzTraP2, band interpolation and Boltzmann transport, 5 runs (12 atoms, 9 bands): from 5 s (31 irreducible k-points) to 14 s (1,103 irreducible k-points) on 4 vCPUs (AMD EPYC), summing to 39 s.", "BoltzTraP2, band interpolation and Boltzmann transport, 2 runs (12 atoms, 9 bands): 45 s (3,297 irreducible k-points) and 7.5 min (9,551 irreducible k-points) on 32 vCPUs (AMD EPYC).", "Together these used 9.7 vCPU-hours."]}}